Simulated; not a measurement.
{"formula": "ThRh4B4", "space_group": "P4_2/nmc", "property": "surface energy and work function", "of": {"face": "(1 0 1)", "termination": "half a plane of Th2B2, with Rh at 0.43 Å beneath it as cut"}, "method": {"name": "r²SCAN on a slab", "program": "dft", "known_error": "In our r²SCAN tests, work functions were 0.2 eV too low on average and up to 0.7 (37 faces of 16 crystals), and five elements' mean surface energies within 21% of measurement; compounds' are untested."}, "notes": ["The surface stress is rough: in our test on one face of a metal, it went from 0.8 to 1.9 N/m with the mesh and the thickness.", "The cut leaves half of one plane on each side, and a face that ends in a whole plane can have very different values.", "The cut breaks 24.2 Th–B (3.05 to 3.17 Å), 24.2 Th–Rh (3.00 to 3.19 Å), 16.1 Rh–B (2.22 Å), 12.1 Rh–Rh (2.67 to 3.12 Å) and 4.0 B–B (1.79 Å) bonds per nm², for the two new faces together.", "The slab is bare and stoichiometric. A learned potential (PET-OMat) chose its cut and starting positions, from which r²SCAN relaxed it. A reconstruction may have been missed, and no other thickness was tried.", "The values leave out spin–orbit coupling."], "structure": {"origin_choice": 2, "cell": {"a": 5.362, "c": 7.549}, "sites": [["Th", "2a", 0.75, 0.25, 0.75], ["Rh", "8g", 0.25, 0.0008, 0.6054], ["B", "8g", 0.25, 0.0827, 0.9028]], "relaxed_in": "r²SCAN", "starting_structure": "a calculated one from the Materials Project", "slab": {"atoms": 54, "thickness_A": 13.1, "surface_cell": {"a": 5.36, "b": 9.26, "gamma": 90.0}}}, "values": {"surface_energy_J_per_m2": 2.22, "work_function_eV": 3.55, "tensile_surface_stress_averaged_over_directions_N_per_m": 3.4, "outer_atoms_move_out_from_slab_middle_A": {"B": -0.37, "Th": -0.16}}, "ground_state": {"method": "r²SCAN", "program": "dft", "energy_above_hull_meV_per_atom": 46, "magnetic_order": "none"}, "notes_on_the_results": {"notes": ["Another cut of this face gives 2.14 J/m²."]}, "run_times": {"this_property": ["The learned potential PET-OMat, first guess at the structure, which DFT may not use (18 atoms): 11 s on 4 vCPUs (AMD EPYC).", "The learned potential PET-OMat, screening and relaxations of candidate slabs, 4 runs: from 78 s (at most 112 atoms, 1 face) to 5.0 min (at most 112 atoms, 12 faces) on 16 vCPUs (AMD EPYC), summing to 12 min.", "r²SCAN relaxation in a fixed cell, 6 runs (cell with vacuum): from 63 s (36 atoms, 49 k-points, 7 steps) to 2.8 min (72 atoms, 25 k-points, 6 steps) on 16 vCPUs (Intel Xeon), summing to 12 min.", "r²SCAN single point, 11 runs: from 19 s (36 atoms, 576 k-points) to 2.5 min (72 atoms, 44 k-points, cell with vacuum) on 16 vCPUs, summing to 11 min.", "Together these used 9.5 vCPU-hours.", "These runs were for 6 cuts of its faces together."]}}